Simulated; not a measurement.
{"formula": "TaNbO5", "space_group": "C2/c", "property": "random alloy", "of": {"alloy": "(Ta1-xNbx)2O5", "x": 0.5}, "method": {"name": "r²SCAN on a special quasirandom cell of 112 atoms, at 0 K and without the entropy of mixing; the gap is HSE06's without spin–orbit coupling, self-consistent on one k-point, plus what a dense mesh adds in the end members, and with degenerate band edges averaged", "program": "The DFT code, and icet 4.0 for the arrangement", "known_error": "In our tests on 35 oxides of early transition metals to which it gave over 4 eV, HSE06's gap was always wider than the measured one, mostly an edge of absorption, by 1.0 eV on average; in 15 alloys, mostly of tetrahedral semiconductors, its bowing was 0.2 eV off on average."}, "notes": ["A point with no name holds a band edge of an end member, and in the alloy may lie on a valley's slope.", "The formation energy is relative to bcc Ta, bcc Nb and O₂ molecules.", "Coordinates of k are in the reciprocal axes of the conventional cell."], "values": {"band_gap_eV": 4.3, "band_gap_with_spin_orbit_eV": 4.29, "gap_type": "indirect", "valence_top_at": "Γ", "conduction_bottom_at": "near k = (0.78, 0.01, −0.27)", "least_direct_gap_eV": 4.5, "gaps_to_the_conduction_edge_at_other_points_eV": {"near k = (0.17, 0.44, −0.08)": 4.38, "zone-boundary point k = (0.5, 0.5, 0)": 4.39, "near k = (0, 0.56, 0)": 4.41, "zone-boundary point k = (1, 0, 0)": 4.6}, "bowing_at_this_x_eV": 0.65, "end_members_gaps_in_this_structure_eV": {"Ta2O5": 4.73, "Nb2O5": 4.1}, "mixing_energy_meV_per_atom": 1.1, "interaction_parameter_eV_per_shared_site": 0.016, "formation_energy_eV_per_atom": -2.988, "density_g_per_cm3": 6.98, "volume_Å3_per_atom": 12.02, "volume_above_vegards_law_percent": 0.0}, "structure": {"cell": {"a": 12.81, "b": 4.88, "c": 5.553, "beta": 104.16}, "sites": [[{"Ta": 0.5, "Nb": 0.5}, "8f", 0.1403, 0.2443, 0.2585], ["O", "4e", 0, 0.1044, 0.25], ["O", "8f", 0.1102, 0.4456, 0.9743], ["O", "8f", 0.2051, 0.0704, 0.6278]], "relaxed_in": "r²SCAN", "starting_structure": "one between the relaxed Ta2O5 and Nb2O5, both begun in the structure of Ta2O5, which is a calculated one from the Open Quantum Materials Database"}, "ground_state": {"method": "r²SCAN", "program": "dft", "energy_above_hull_meV_per_atom": 1}, "notes_on_the_results": {"notes": ["The bowing is of the gap from Γ to near k = (0.78, 0.01, −0.27), which is 4.82 eV in Ta2O5 and 4.10 in Nb2O5.", "The structure is the supercell's average, in Ta2O5's symmetry, and the atoms lie up to 0.04 Å from its sites. A learned potential took the relaxation's first steps, and DFT finished it.", "Another structure of this formula, one from our own calculations in space group P-1, lies 1 meV per atom above the crystal, which counts as a tie, and has nearly the same volume."]}, "run_times": {"this_property": ["r²SCAN single point, 7 runs (14 atoms): from 5 s (48 k-points) to 28 s (60 k-points, spin-polarised) on 4 vCPUs (Intel Xeon), summing to 1.8 min.", "r²SCAN relaxation, 3 runs: from 11 s (14 atoms, 60 k-points, 8 steps) to 7.5 min (112 atoms, 2×2×2 k-mesh, 7 steps) on 16 vCPUs, summing to 7.8 min.", "r²SCAN single point with band energies, 3 runs: from 6 s (14 atoms, 60 k-points, bands at 134 k-points) to 2.4 min (112 atoms, 1 k-point, bands at 8 k-points) on 16 vCPUs, summing to 2.6 min.", "r²SCAN single point with band energies, 6 runs (14 atoms): from 5 s (8 k-points, bands at 6 k-points) to 11 s (60 k-points, bands at 27 k-points) on 4 vCPUs (Intel Xeon), summing to 49 s.", "r²SCAN+SOC single point with band energies (14 atoms, 48 k-points, bands at 12 k-points): 28 s on 16 vCPUs (Intel Xeon).", "r²SCAN+SOC single point with band energies, 2 runs (14 atoms, 8 k-points, bands at 6 k-points): 36 to 42 s each on 4 vCPUs (Intel Xeon).", "The learned potential PET-MAD, first guess at the structure, which DFT may not use (14 atoms): 10 s on 4 vCPUs (Intel Xeon).", "The learned potential PET-MAD, relaxations of the shaken end members, with the choice of their supercell (112 atoms): 32 s on 4 vCPUs (Intel Xeon).", "HSE06 single point with band energies, 4 runs (14 atoms, bands at 6 k-points): from 36 s (36 k-points) to 58 s (8 k-points) on 16 vCPUs (AMD EPYC), summing to 3.1 min.", "icet and the learned potential PET-MAD, search for a special quasirandom structure, and its relaxation to start DFT from (112 atoms): 37 s on 4 vCPUs (Intel Xeon).", "HSE06 single point with unfolded bands (112 atoms, 1 k-point, bands at 6 k-points): 39 min on 16 vCPUs (AMD EPYC).", "Together these used 15 vCPU-hours.", "Of these, the runs added for a random alloy's supercell used 14 vCPU-hours.", "Its runs, timed or not, include those on its pure end members."]}}